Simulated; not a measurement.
{"title": "The residual resistivity of Mo (bcc) with Ni on sites of Mo, 12.0 for each 100 of all its sites", "composition, at.%": {"Mo": 88.0, "Ni": 12.0}, "the perfect crystal": "Mo (bcc), Im-3m (229)", "series": ["The residual resistivity of Mo (bcc) with Ni on sites of Mo", "The residual resistivity of Mo (bcc) with defects, about 12 for each 100 of all the crystal's sites", "The residual resistivity of metals with Ni on sites of the host, about 12 for each 100 of all the crystal's sites"], "method": "The Kubo–Greenwood formula, summed by our own script on the levels and velocities of plane-wave PAW DFT in VASP 6.6.1, in r²SCAN, PBEsol and LDA, all on structures that PBEsol relaxed at 400 eV on 2×2×2 k-points. Each method has one self-consistent run on each cell, on 8 other inequivalent k-points, at 400 eV, with a Gaussian smearing of 0.1 eV and the PBE PAW datasets Ni and Mo. These cells have no spin, since PBEsol, begun with parallel moments, had kept none over 0.15 μB by the end of its relaxation, though its iterations can lose weak ones. A periodic cell conducts perfectly by itself, so each one's conductivity, as a mean over directions, was summed with an added scattering rate η of 0.1 to 0.5 eV (a Lorentzian's half width), and fitted to 1/(ρ + aη) + cη. The result is the cells' mean ρ, and the extrapolation is our own. The atoms are at rest, so it leaves out phonons, as well as grain boundaries, surfaces, spin–orbit coupling and localisation beyond the cell.", "structures found by": "Three supercells of different shapes each had 200 Mo sites. In each, 24 random Mo atoms were replaced by Ni. Each cell was shaken and relaxed on the learned potential PET-MAD, and PBEsol then relaxed its atoms and its cell. The disorder is frozen in, and wasn't annealed. We didn't calculate whether the crystal would hold so much, or would hold it in this form, so a real film may instead have other defects, clusters or a second phase.", "our tests": "We compared about 680 of our results with about 3 defects for each 100 sites, in PBEsol, with the dilute limit by another method and program, which they needn't match exactly. In hosts with ample carriers, about 530 defects with no spin gave a median of 0.99 times that limit, with four fifths between 0.78 and 1.22 times, and all between 0.3 and 2.5. Another 70 weak scatterers, whose limit is under 5 µΩ·cm, gave 0.8 to 2.3 times, and 34 that were run with spin 0.2 to 1.9. In semimetals and other hosts with few carriers, 46 gave 0.1 to 3.3 times. That leaves out the cases that we call unresolved and ten whose guests lay in another place, and no larger amount was compared. The functionals share these errors, so their spread is no bound on them.", "lab check": "This method narrowly passed its lab check on crystals. r²SCAN (or PBEsol, for three with moments) was off by a factor of 1.32 on average, where our limit for passing is 1.35, against the measured residual resistivities of 21 crystals with 2 to 26% of vacancies or solutes. It gave 0.6 to 1.3 times the measured value, but 3.5 times for one nitride whose perfect crystal is unstable. It put in the right order all ten pairs that differ only in amount, and whose measured values differ by over 20%. None had interstitials or exchanged atoms, and none was of NiAl, TiN, Ru, Mo, Rh or Ir.", "results": {"r²SCAN": {"the residual resistivity, in µΩ·cm": 53.6, "the same from each cell alone, µΩ·cm": [55.0, 52.1, 53.6], "the same from η of 0.2 to 0.6 eV, µΩ·cm": 54.4, "the same for the perfect crystal, which should give zero, µΩ·cm": 0.1, "states at the Fermi level, per eV and atom": 0.74, "the perfect crystal's states there": 0.52}, "PBEsol": {"the residual resistivity, in µΩ·cm": 53.3, "the same from each cell alone, µΩ·cm": [55.0, 52.1, 52.8], "the same from η of 0.2 to 0.6 eV, µΩ·cm": 54.1, "the same for the perfect crystal, which should give zero, µΩ·cm": 0.1, "states at the Fermi level, per eV and atom": 0.8, "the perfect crystal's states there": 0.57}, "LDA": {"the residual resistivity, in µΩ·cm": 52.8, "the same from each cell alone, µΩ·cm": [54.5, 51.6, 52.2], "the same from η of 0.2 to 0.6 eV, µΩ·cm": 53.5, "the same for the perfect crystal, which should give zero, µΩ·cm": 0.1, "states at the Fermi level, per eV and atom": 0.8, "the perfect crystal's states there": 0.57}}, "the methods' range, as % of their mean": 2, "the resistivity over the number of defects for each 100 of all the sites, µΩ·cm": {"r²SCAN": 4.5, "PBEsol": 4.4, "LDA": 4.4}, "each element's rough share of the states at the Fermi level within the atoms' spheres, in r²SCAN, %": {"Mo": 80, "Ni": 20}, "the relaxed cells, in PBEsol": {"density, g/cm³": 10.3, "the perfect crystal's density, g/cm³": 10.5, "swelling over the perfect crystal with as many sites, % by volume (unsure by 0.5 points or more)": -3.3, "the largest principal strain of any cell against the perfect crystal, at equal volumes, % (unsure by up to 2 points)": 0.5, "rms move of the atoms from their sites, Å": 0.07, "shortest and typical distance from an atom of the first element to the nearest of the second, Å": {"Ni–Ni": [2.59, 2.97], "Ni–Mo": [2.55, 2.63], "Mo–Mo": [2.56, 2.63]}}, "the first cell": {"vectors, Å": [[-3.069, -6.169, -12.401], [3.075, -12.326, 6.193], [-13.855, -1.538, 4.659]], "atoms, Å": [["Ni", -1.45, -13.92, -7.73], ["Ni", -12.37, -12.36, -6.07], ["Ni", -12.29, -18.5, 0.1], ["Ni", -9.25, -15.37, -2.95], ["Ni", -13.79, -13.87, -1.61], ["Ni", -9.21, -9.25, -6.23], ["Ni", -1.53, -7.73, -7.69], ["Ni", 0.02, -12.37, -3.13], ["Ni", -6.19, -15.44, 3.11], ["Ni", 0.01, -12.34, 0.07], ["Ni", -13.86, -7.66, -1.61], ["Ni", -12.38, -9.24, -0.09], ["Ni", -3.04, -6.28, -3.14], ["Ni", -3.06, -12.31, 3.18], ["Ni", -12.33, -9.24, 3.19], ["Ni", -10.72, -10.76, 4.7], ["Ni", -3.06, -6.21, 0.05], ["Ni", -6.19, -12.44, 6.14], ["Ni", -9.4, -6.17, 2.96], ["Ni", -6.05, -6.18, 3.05], ["Ni", -1.53, -1.5, -1.56], ["Ni", -9.21, -12.3, 9.16], ["Ni", -6.18, -9.09, 6.03], ["Ni", -1.64, -7.69, 4.64], ["Mo", -9.33, -18.47, -3.16], ["Mo", -7.82, -16.94, -4.68], ["Mo", -6.24, -15.42, -6.2], ["Mo", -6.2, -18.52, -3.12], ["Mo", -4.65, -16.94, -4.66], ["Mo", -3.07, -15.38, -6.23], ["Mo", -1.47, -16.93, -4.66], ["Mo", -13.84, -13.9, -4.58], ["Mo", -13.81, -16.96, -1.55], ["Mo", -12.27, -15.52, -3.14], ["Mo", -10.72, -13.9, -4.64], ["Mo", -9.28, -12.35, -6.25], ["Mo", -7.7, -10.8, -7.73], ["Mo", -6.14, -9.24, -9.3], ["Mo", -4.6, -7.69, -10.91], ["Mo", -10.83, -17.02, -1.56], ["Mo", -7.74, -13.91, -4.65], ["Mo", -6.18, -12.32, -6.21], ["Mo", -4.61, -10.84, -7.75], ["Mo", -3.05, -9.25, -9.31], ["Mo", -7.73, -17.0, -1.56], ["Mo", -6.24, -15.42, -3.09], ["Mo", -4.62, -13.86, -4.72], ["Mo", -3.03, -12.36, -6.24], ["Mo", -1.54, -10.81, -7.78], ["Mo", -4.63, -16.96, -1.56], ["Mo", -3.1, -15.4, -3.13], ["Mo", -1.51, -13.86, -4.76], ["Mo", -0.02, -15.32, -3.11], ["Mo", -15.38, -9.19, -6.13], ["Mo", -13.9, -7.71, -7.74], ["Mo", -13.85, -10.77, -4.63], ["Mo", -12.26, -9.33, -6.17], ["Mo", -10.81, -7.76, -7.75], ["Mo", -12.31, -12.36, -3.19], ["Mo", -10.74, -10.82, -4.65], ["Mo", -7.68, -7.71, -7.77], ["Mo", -6.15, -6.15, -9.32], ["Mo", -12.32, -15.48, -0.02], ["Mo", -10.88, -13.88, -1.54], ["Mo", -9.24, -12.4, -3.11], ["Mo", -7.69, -10.81, -4.63], ["Mo", -6.2, -9.25, -6.2], ["Mo", -4.55, -7.72, -7.76], ["Mo", -3.08, -6.15, -9.27], ["Mo", -10.78, -16.95, 1.56], ["Mo", -9.25, -15.42, -0.06], ["Mo", -7.7, -13.86, -1.53], ["Mo", -6.13, -12.34, -3.1], ["Mo", -4.59, -10.79, -4.64], ["Mo", -3.07, -9.26, -6.19], ["Mo", -7.7, -16.96, 1.52], ["Mo", -6.16, -15.43, 0.04], ["Mo", -4.6, -13.86, -1.58], ["Mo", -2.99, -12.31, -3.11], ["Mo", -1.5, -10.81, -4.68], ["Mo", -3.08, -15.39, 0.0], ["Mo", -1.51, -13.82, -1.56], ["Mo", 0.01, -15.34, 0.0], ["Mo", -13.83, -7.73, -4.56], ["Mo", -12.39, -6.21, -6.21], ["Mo", -13.84, -10.9, -1.56], ["Mo", -12.36, -9.28, -3.03], ["Mo", -10.79, -7.73, -4.64], ["Mo", -9.25, -6.24, -6.2], ["Mo", -12.33, -12.31, -0.02], ["Mo", -10.79, -10.8, -1.55], ["Mo", -9.25, -9.25, -3.14], ["Mo", -7.69, -7.7, -4.63], ["Mo", -6.14, -6.17, -6.2], ["Mo", -4.6, -4.6, -7.74], ["Mo", -12.3, -15.39, 3.12], ["Mo", -10.86, -13.85, 1.55], ["Mo", -9.26, -12.33, 0.0], ["Mo", -7.69, -10.78, -1.54], ["Mo", -6.14, -9.23, -3.09], ["Mo", -4.58, -7.7, -4.67], ["Mo", -3.02, -6.14, -6.14], ["Mo", -9.2, -15.4, 3.08], ["Mo", -7.72, -13.85, 1.54], ["Mo", -6.13, -12.32, 0.03], ["Mo", -4.58, -10.77, -1.54], ["Mo", -3.04, -9.17, -3.11], ["Mo", -1.41, -7.74, -4.74], ["Mo", -4.63, -13.85, 1.54], ["Mo", -3.01, -12.3, 0.05], ["Mo", -1.47, -10.78, -1.55], ["Mo", -13.82, -10.84, 1.55], ["Mo", -1.55, -13.87, 1.57], ["Mo", 1.53, -13.87, 1.63], ["Mo", -15.4, -6.19, -3.13], ["Mo", -12.31, -6.16, -3.1], ["Mo", -10.82, -7.71, -1.57], ["Mo", -9.21, -6.11, -3.08], ["Mo", -7.68, -4.62, -4.65], ["Mo", -12.32, -12.28, 3.1], ["Mo", -10.8, -10.75, 1.61], ["Mo", -9.3, -9.24, -0.01], ["Mo", -7.7, -7.69, -1.52], ["Mo", -6.08, -6.14, -3.07], ["Mo", -4.6, -4.62, -4.64], ["Mo", -10.84, -13.83, 4.66], ["Mo", -9.25, -12.3, 3.1], ["Mo", -7.71, -10.75, 1.58], ["Mo", -6.16, -9.23, 0.03], ["Mo", -4.57, -7.69, -1.53], ["Mo", -1.54, -4.62, -4.65], ["Mo", -9.26, -15.41, 6.18], ["Mo", -7.75, -13.86, 4.63], ["Mo", -6.12, -12.35, 3.16], ["Mo", -4.61, -10.79, 1.58], ["Mo", -3.03, -9.18, 0.0], ["Mo", -1.44, -7.7, -1.54], ["Mo", -4.58, -13.9, 4.66], ["Mo", -1.54, -10.76, 1.55], ["Mo", 0.08, -9.3, 0.05], ["Mo", -1.47, -13.87, 4.66], ["Mo", -0.08, -12.3, 3.07], ["Mo", -12.29, -12.29, 6.24], ["Mo", -13.85, -4.66, -1.54], ["Mo", -13.91, -7.74, 1.53], ["Mo", -12.34, -6.26, 0.01], ["Mo", -10.78, -4.64, -1.54], ["Mo", -10.86, -7.76, 1.52], ["Mo", -9.24, -6.15, 0.06], ["Mo", -7.67, -4.62, -1.52], ["Mo", -6.2, -3.03, -3.09], ["Mo", -9.31, -9.16, 3.09], ["Mo", -7.71, -7.67, 1.59], ["Mo", -6.09, -6.17, 0.07], ["Mo", -4.56, -4.65, -1.54], ["Mo", -3.09, -3.13, -3.09], ["Mo", -10.81, -13.86, 7.72], ["Mo", -9.15, -12.31, 6.23], ["Mo", -7.75, -10.74, 4.65], ["Mo", -6.18, -9.18, 3.18], ["Mo", -4.6, -7.74, 1.56], ["Mo", -1.52, -4.62, -1.55], ["Mo", -7.71, -13.89, 7.75], ["Mo", -4.68, -10.77, 4.69], ["Mo", -3.09, -9.31, 3.1], ["Mo", -1.5, -7.71, 1.63], ["Mo", -0.03, -6.18, 0.04], ["Mo", -3.15, -12.32, 6.14], ["Mo", -1.52, -10.71, 4.67], ["Mo", 0.04, -9.21, 3.15], ["Mo", -0.01, -12.31, 6.18], ["Mo", 1.62, -10.76, 4.64], ["Mo", -13.86, -4.66, 1.57], ["Mo", -12.27, -6.21, 3.1], ["Mo", -10.82, -4.61, 1.54], ["Mo", -9.25, -3.04, -0.05], ["Mo", -12.3, -9.21, 6.21], ["Mo", -10.78, -7.71, 4.69], ["Mo", -7.7, -4.65, 1.59], ["Mo", -6.15, -3.08, 0.02], ["Mo", -10.71, -10.76, 7.67], ["Mo", -9.16, -9.11, 6.19], ["Mo", -7.79, -7.56, 4.56], ["Mo", -4.61, -4.58, 1.54], ["Mo", -3.05, -3.13, 0.01], ["Mo", -7.59, -10.69, 7.66], ["Mo", -4.54, -7.67, 4.64], ["Mo", -3.12, -6.15, 3.03], ["Mo", -1.51, -4.61, 1.56], ["Mo", 0.03, -3.08, 0.0], ["Mo", 0.0, -6.18, 3.13], ["Mo", -12.39, -3.05, 3.11], ["Mo", -12.22, -6.15, 6.21], ["Mo", -10.74, -4.63, 4.66], ["Mo", -9.27, -3.13, 3.08], ["Mo", -7.73, -1.54, 1.57], ["Mo", -7.78, -4.72, 4.6], ["Mo", -6.17, -3.15, 3.17], ["Mo", -4.63, -1.53, 1.55], ["Mo", -13.81, -19.97, -1.54]]}, "run_times": ["relaxations with the learned potential PET-MAD, and not DFT, 4 runs (200 atoms): 19 to 41 s each on 4 vCPUs (AMD EPYC).", "PBEsol test for moments, in VASP, 3 runs (200 atoms): 2,709 to 5,336 s each on 32 vCPUs (AMD EPYC, Intel Xeon).", "PBEsol relaxation, in VASP, 5 runs (200 atoms): 509 to 5,979 s each on 32 vCPUs (AMD EPYC, Intel Xeon).", "r²SCAN single point with optical matrix elements, in VASP, 6 runs (200 atoms): 2,181 to 8,576 s each on 32 vCPUs (AMD EPYC).", "PBEsol single point with optical matrix elements, in VASP, 6 runs (200 atoms): 1,168 to 4,044 s each on 32 vCPUs (AMD EPYC, Intel Xeon).", "LDA single point with optical matrix elements, in VASP, 6 runs (200 atoms): 1,130 to 3,793 s each on 32 vCPUs (AMD EPYC, Intel Xeon)."]}